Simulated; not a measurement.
{"formula": "Sc2ZrCu3Al3", "space_group": "Amm2", "property": "relaxed structure and formation energy", "method": {"name": "r²SCAN", "program": "dft", "known_error": "On alloys and other crystals with few anions or none in our tests, it missed measured formation enthalpies by 0.05 eV per atom and volumes by 1.5% on average. Its competing phases and elements may have used any of our builds. Put on one zero, their energies agreed within 0.13 meV per atom in nine of ten, but about one magnetic run in fifty ended in another state."}, "notes": ["A learned potential took the relaxation's first steps, and DFT finished it. No distortion of lower symmetry was looked for, except any that an order of spins or orbitals brings, so the crystal may be unstable against one.", "The hull is built from a list of measured and predicted phases of these elements, in the same method. Most of those were relaxed by a learned potential and then loosely by DFT, which in a few left the potential's cell as it was.", "In our tests the cohesive energies of 22 transition metals missed by 0.4 eV per atom on average, and a compound carries its elements' errors in proportion.", "The states at the Fermi level are averaged over about 0.1 eV.", "A label such as Cu1 counts that element's sites, in the structure's order.", "The formation energy is relative to hcp Sc (ferromagnetic in r²SCAN, unlike the real metal; the moments lower that metal by about 40 meV per Sc atom), ω-Zr (lower in r²SCAN than its usual form), fcc Cu and fcc Al.", "Our list of phases has no other structure of this formula, so none was compared."], "structure": {"cell": {"a": 3.816, "b": 11.669, "c": 6.681}, "sites": [["Sc", "4d", 0, 0.2071, 0], ["Zr", "2a", 0, 0, 0.3781], ["Cu", "2a", 0, 0, 0.7956], ["Cu", "4e", 0.5, 0.1675, 0.293], ["Al", "2b", 0.5, 0, 0.0398], ["Al", "4e", 0.5, 0.1209, 0.6696]], "relaxed_in": "r²SCAN", "before_relaxation": {"source": "a calculated one from the Open Quantum Materials Database", "space_group": "Amm2", "cell": {"a": 3.798, "b": 11.739, "c": 6.716}, "sites": [["Sc", "4d", 0, 0.2063, 0], ["Zr", "2a", 0, 0, 0.3798], ["Cu", "2a", 0, 0, 0.7965], ["Cu", "4e", 0.5, 0.1679, 0.2937], ["Al", "2b", 0.5, 0, 0.0433], ["Al", "4e", 0.5, 0.1222, 0.6695]]}}, "values": {"formation_energy_eV_per_atom": -0.487, "energy_above_hull_meV_per_atom": 1, "cohesive_energy_eV_per_atom": 4.51, "band_gap_eV": 0.0, "states_at_fermi_level_per_eV_per_atom": 0.5, "unenhanced_sommerfeld_coefficient_mJ_per_K2_per_mol_of_atoms": 1.18, "density_g_per_cm3": 5.05, "volume_Å3_per_atom": 16.53, "magnetic_order": "none", "dimensions_of_bonding": 3, "is_polar": true, "nearest_neighbours_Å": {"Cu–Al": 2.51, "Sc–Cu": 2.77, "Zr–Cu": 2.79}, "neighbours": {"Sc": "5 Cu (4 at 2.77 and 1 at 2.78 Å), 6 Al (2 at 2.99 and 4 at 3.09 Å), 2 Sc at 3.49 Å and 2 Zr at 3.50 and 3.51 Å", "Zr": "5 Cu at 2.79 Å, 6 Al (2 at 2.96 and 4 at 3.07 Å) and 4 Sc (2 at 3.50 and 2 at 3.51 Å)", "Cu1": "6 Al (2 at 2.51 and 4 at 2.52 Å), 2 Sc at 2.78 Å and 1 Zr at 2.79 Å", "Cu2": "3 Al (1 at 2.57, 1 at 2.59 and 1 at 2.60 Å), 4 Sc at 2.77 Å and 2 Zr at 2.79 Å", "Al1": "4 Cu (2 at 2.51 and 2 at 2.59 Å), 2 Al at 2.85 Å, 2 Zr at 2.96 Å and 4 Sc at 3.09 Å", "Al2": "4 Cu (2 at 2.52, 1 at 2.57 and 1 at 2.60 Å), 2 Al at 2.82 and 2.85 Å, 4 Sc (2 at 2.99 and 2 at 3.09 Å) and 2 Zr at 3.07 Å"}, "shortest_distances_of_other_pairs_Å": {"Zr–Zr": 3.82, "Cu–Cu": 3.82}, "lowest_mixture_of_other_formulas": [{"formula": "ScCuAl", "space_group": "P-62m", "share_of_atoms": 0.5, "formation_energy_eV_per_atom": -0.493, "structure_is_by_analogy": true}, {"formula": "ScZr2Cu3Al3", "space_group": "Amm2", "share_of_atoms": 0.5, "formation_energy_eV_per_atom": -0.484, "structure_is_from": "OQMD"}], "energy_above_that_mixture_meV_per_atom": 1}, "notes_on_the_results": {"notes": ["The relaxed crystal is itself among the listed phases, one from OQMD.", "No lower state came from starting with parallel or opposed spins."]}, "run_times": {"relaxation_and_ground_state": ["The learned potential PET-MAD, first guess at the structure, which DFT may not use (9 atoms): 17 s on 4 vCPUs (AMD EPYC).", "r²SCAN single point, 10 runs (9 atoms): from 9 s (324 k-points, light settings) to 28 s (600 k-points) on 4 vCPUs (AMD EPYC), summing to 2.8 min.", "r²SCAN single point, 5 runs (18 atoms, spin-polarised, light settings): from 17 s (128 k-points) to 28 s (162 k-points) on 16 vCPUs, summing to 1.8 min.", "r²SCAN relaxation, 2 runs (9 atoms): 15 s (240 k-points, 7 steps) and 20 s (600 k-points, 5 steps) on 16 vCPUs (AMD EPYC).", "r²SCAN single point with band energies (9 atoms, 300 k-points, bands at 250 k-points): 15 s on 16 vCPUs (AMD EPYC).", "Together these used 54 vCPU-minutes."]}}